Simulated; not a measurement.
{"formula": "Gd2CuO4", "space_group": "Cmce", "property": "phonon spectrum", "method": {"name": "harmonic phonons by finite displacements in r²SCAN", "program": "The DFT code for the forces and phonopy 4.13 for the interpolation, with our own scripts for the force constants and sums", "known_error": "In our tests of r²SCAN on magnetic insulators, mostly with a U, the highest optical frequency at Γ, without any longitudinal shift, was typically 1% from the measured one and at worst 35% (17 crystals), and the entropy, which lacks the spins' part, up to 22% too low (4)."}, "notes": ["The force constants are from frozen waves at 6 distinct wavevectors, on a superlattice that is at least 10 Å across.", "Its magnetic state has less symmetry than its space group, as has any distortion that comes with it, which can split modes, and where it makes two kinds of one named point, the softer is listed.", "The LO–TO splitting is from Born charges and ε∞ found by perturbation theory with PBEsol+U, on the crystal as relaxed in PBEsol+U, with a U of 7 eV on Cu, so the longitudinal modes and the highest frequency are less sure than the rest.", "The sums over the modes are given whether or not the crystal survives to each temperature, and leave out anharmonicity, thermal expansion and the spins' part.", "An instability between the calculated wavevectors could be missed, as could a weak one to a uniform strain.", "The Debye temperature is that of a Debye spectrum with the same mean frequency, and can lie far from the usual one, which rests on the sound waves.", "The dispersion's lines are in the reciprocal axes of the conventional cell, and run from Γ up to the wave that doubles the primitive cell. A point with * is interpolated, which is least sure for the lowest branches, and can make a real mode imaginary. At ζ = 0 the longitudinal modes have their shift for that direction.", "Wavevectors q are in the reciprocal axes of the conventional cell.", "The remaining notes are on the crystal's structure and ground state.", "r²SCAN can choose the wrong magnetic order, or give one to a crystal that really has none."], "caution": "The crystal's structure or ground state is in some doubt; see the notes after the results.", "structure": {"cell": {"a": 11.949, "b": 5.494, "c": 5.493}, "sites": [["Gd", "8d", 0.3487, 0, 0], ["Cu", "4a", 0, 0, 0], ["O", "8e", 0.25, 0.2428, 0.25], ["O", "8f", 0, 0.2193, 0.7198]], "relaxed_in": "r²SCAN", "starting_structure": "a calculated one from the Open Quantum Materials Database"}, "values": {"has_imaginary_modes": false, "highest_frequency_cm-1": 607, "optical_frequencies_at_gamma_cm-1": [93, 97, 113, 119, 121, 124, 132, 139, 148, 149, 175, 186, 190, 233, 247, 276, 279, 287, 292, 296, 309, 314, 321, 323, 341, 342, 358, 361, 366, 372, 415, 518, 518, 518, 528, 528, 539, 596, 605], "frequencies_at_zone_boundary_cm-1": {"q = (1, 0, 0)": [21, 39, 78, 81, 98, 106, 111, 120, 125, 135, 143, 150, 175, 186, 189, 191, 193, 194, 247, 281, 287, 292, 314, 314, 323, 327, 341, 342, 348, 372, 373, 394, 415, 436, 518, 518, 528, 528, 539, 568, 596, 604], "q = (0, 0, 1/2)": [48, 48, 75, 75, 112, 112, 121, 121, 153, 153, 157, 157, 176, 176, 193, 193, 221, 221, 269, 269, 288, 288, 292, 292, 320, 320, 355, 355, 384, 384, 429, 429, 430, 430, 449, 449, 540, 540, 569, 569, 578, 578], "q = (1/2, 1/2, 0)": [62, 62, 92, 92, 110, 110, 123, 124, 146, 146, 155, 155, 183, 183, 185, 185, 220, 220, 254, 254, 285, 285, 296, 296, 321, 321, 374, 374, 379, 379, 427, 427, 440, 440, 443, 443, 541, 541, 566, 566, 575, 575], "q = (1, 0, 1/2)": [71, 71, 106, 106, 107, 107, 124, 124, 149, 149, 151, 151, 175, 175, 190, 190, 220, 220, 222, 222, 291, 291, 320, 320, 321, 321, 361, 361, 392, 392, 420, 420, 437, 437, 450, 450, 546, 546, 556, 556, 575, 575], "q = (1/2, 1/2, 1/2)": [89, 89, 92, 92, 108, 108, 109, 109, 144, 144, 178, 178, 182, 182, 183, 183, 244, 244, 247, 247, 300, 300, 305, 305, 353, 353, 401, 401, 410, 410, 444, 444, 446, 446, 486, 486, 506, 506, 530, 530, 539, 539]}, "dispersion_cm-1": {"(ζ, 0, 0)": {"ζ = 0": [0, 0, 0, 93, 97, 113, 119, 121, 124, 132, 144, 148, 149, 175, 186, 190, 233, 247, 279, 287, 292, 296, 309, 311, 314, 321, 341, 342, 358, 361, 366, 372, 415, 436, 518, 518, 528, 528, 539, 556, 595, 605], "ζ = 1/2*": [21, 22, 64, 85, 94, 103, 116, 121, 133, 135, 136, 149, 164, 175, 188, 188, 221, 238, 263, 264, 286, 286, 311, 319, 319, 319, 345, 348, 361, 366, 372, 376, 416, 436, 518, 518, 528, 528, 539, 562, 594, 607], "ζ = 1": [21, 39, 78, 81, 98, 106, 111, 120, 125, 135, 143, 150, 175, 186, 189, 191, 193, 194, 247, 281, 287, 292, 314, 314, 323, 327, 341, 342, 348, 372, 373, 394, 415, 436, 518, 518, 528, 528, 539, 568, 596, 604]}, "(0, ζ, 0)": {"ζ = 0": [0, 0, 0, 93, 97, 119, 121, 122, 124, 132, 139, 148, 149, 175, 186, 190, 233, 247, 276, 279, 288, 292, 296, 309, 321, 323, 341, 342, 348, 361, 366, 372, 415, 428, 518, 518, 518, 528, 539, 581, 595, 605], "ζ = 1/2*": [16, 73, 85, 109, 109, 111, 120, 128, 143, 149, 154, 155, 177, 179, 189, 194, 218, 221, 222, 275, 286, 291, 293, 317, 319, 321, 350, 364, 380, 392, 426, 427, 440, 440, 440, 448, 537, 550, 555, 572, 573, 575], "ζ = 1": [21, 39, 78, 81, 98, 106, 111, 120, 125, 135, 143, 150, 175, 186, 189, 191, 193, 194, 247, 281, 287, 292, 314, 314, 323, 327, 341, 342, 348, 372, 373, 394, 415, 436, 518, 518, 528, 528, 539, 568, 596, 604]}, "(0, 0, ζ)": {"ζ = 0": [0, 0, 0, 93, 104, 113, 119, 121, 124, 136, 139, 148, 149, 175, 186, 190, 233, 247, 276, 281, 287, 292, 296, 314, 321, 323, 336, 342, 347, 358, 366, 372, 415, 432, 518, 518, 518, 528, 539, 581, 595, 605], "ζ = 1/4*": [26, 37, 74, 82, 103, 115, 121, 128, 133, 134, 145, 147, 165, 177, 187, 196, 219, 256, 268, 275, 278, 290, 293, 305, 313, 338, 347, 357, 360, 361, 385, 392, 406, 476, 484, 494, 498, 545, 547, 579, 588, 599], "ζ = 1/2": [48, 48, 75, 75, 112, 112, 121, 121, 153, 153, 157, 157, 176, 176, 193, 193, 221, 221, 269, 269, 288, 288, 292, 292, 320, 320, 355, 355, 384, 384, 429, 429, 430, 430, 449, 449, 540, 540, 569, 569, 578, 578]}}, "density_of_states": {"bin_width_cm-1": 40, "percent_of_modes": [1, 4, 11, 11, 10, 6, 5, 9, 7, 9, 6, 5, 5, 7, 5, 0]}, "mean_frequency_cm-1": 294, "mean_frequency_by_element_cm-1": {"Gd": 139, "Cu": 212, "O": 392}, "debye_temperature_of_the_mean_frequency_K": 565, "widest_gap_cm-1": 0, "zero_point_energy_meV_per_atom": 54.7, "vibrational_free_energy_meV_per_atom": {"50 K": 54, "100 K": 52, "200 K": 41, "298 K": 21, "600 K": -78, "1000 K": -266}, "vibrational_entropy_J_per_K_mol_atoms": {"50 K": 1.8, "100 K": 6.3, "200 K": 15.5, "298 K": 23.1, "600 K": 38.8, "1000 K": 51.1}, "isochoric_heat_capacity_J_per_K_mol_atoms": {"50 K": 3.8, "100 K": 9.5, "200 K": 17.1, "298 K": 20.6, "600 K": 23.7, "1000 K": 24.5}, "isochoric_specific_heat_at_298_K_J_per_g_K": 0.326, "mean_on_site_force_constant_N_per_m": {"Gd": 227, "Cu": 203, "O": 160}, "rms_displacement_along_one_axis_at_298_K_Å": {"Gd": 0.074, "Cu": 0.071, "O": 0.088}, "rms_displacement_along_one_axis_at_0_K_Å": {"Gd": 0.031, "Cu": 0.039, "O": 0.057}, "rms_displacement_by_axis_at_298_K_Å": {"Gd": {"a": 0.075, "b": 0.072, "c": 0.074}, "Cu": {"a": 0.083, "b": 0.064, "c": 0.063}, "O": {"a": 0.103, "b": 0.078, "c": 0.079}}}, "measured": ["Measured on Gd2CuO4 (I4/mmm): highest zone-centre phonon 545 cm⁻¹ (single crystal, 300 K, infrared reflectance)."], "ground_state": {"method": "r²SCAN", "program": "dft", "energy_above_hull_meV_per_atom": 0, "magnetic_order": "antiferromagnetic"}, "notes_on_the_results": {"notes": ["The optical frequencies at Γ are without the shift of the longitudinal modes, which takes none above the highest.", "The zone's boundary is listed only where a wave doubles the cell. The softest mode there has 88% of its kinetic energy on Gd and 12% on O, and moves the atoms mostly along c.", "The spectrum has no gap wider than 6 cm⁻¹.", "The forces are those of its calculated antiferromagnetic order at 0 K.", "The remaining notes are on the crystal's structure and ground state.", "Without a U, the gap in r²SCAN of a compound with moments on an open d shell can be several times too narrow."]}, "run_times": {"this_property": ["r²SCAN single point, 104 runs (spin-polarised): from 39 s (14 atoms, 288 k-points) to 4.2 min (28 atoms, 144 k-points) on 16 vCPUs (AMD EPYC), summing to 3.4 h.", "PBEsol+U single point, 4 runs (14 atoms, spin-polarised): from 14 s (36 k-points, light settings) to 50 s (75 k-points) on 4 vCPUs (AMD EPYC), summing to 1.9 min.", "PBEsol+U single point, 2 runs (14 atoms, spin-polarised): 23 s (200 k-points) and 29 s (256 k-points) on 16 vCPUs (AMD EPYC).", "PBEsol+U search for the lowest filling of the orbitals, 2 runs (14 atoms, 3×3×3 k-mesh, spin-polarised, light settings): 19 to 20 s each on 4 vCPUs (AMD EPYC).", "PBEsol+U relaxation (14 atoms, 120 k-points, spin-polarised, 6 steps): 26 s on 16 vCPUs (AMD EPYC).", "PBEsol+U single point with band energies, 3 runs (14 atoms, 200 k-points, spin-polarised): from 20 s (bands at 10 k-points) to 42 s (bands at 200 k-points) on 16 vCPUs (AMD EPYC), summing to 84 s.", "PBEsol+U DFPT permittivity and Born charges with their ground state (14 atoms, 128 k-points, 512-point k-mesh for the field's response in a reduced basis, spin-polarised): 7.2 min on 16 vCPUs (AMD EPYC).", "phonopy, phonon spectrum and thermal properties from given force constants (14 atoms): 4 s on 4 vCPUs (AMD EPYC).", "phonopy, phonon density of states from given force constants (14 atoms): 2 s on 4 vCPUs (AMD EPYC).", "phonopy, phonon dispersion from given force constants (14 atoms): 2 s on 4 vCPUs (AMD EPYC).", "Together these used 58 vCPU-hours."]}}